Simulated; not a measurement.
{"material": "amorphous SiO₂/largely crystalline HfO₂ with an oxide layer of 75% Ta and 25% Sn", "family": "dipole layers between amorphous silica and largely crystalline hafnia", "design": {"dopant": "Ta", "codopant": "Sn", "share": 25}, "added_cations_1e14_per_cm2": {"Sn": 1.81, "Ta": 5.44}, "method": "Learned potentials made this structure. NEP89 quenched the two films, and PET-MAD relaxed them, and then, with every mass set to 25 u, melted the middle of the stack at 5000 K, held it at 3200 K for 4.5 ps, cooled it to 1400 K in 9 ps and then to 100 K, and relaxed it. r²SCAN at 500 eV (PAW, Γ point, dipole correction) then relaxed it for up to 12 steps, towards 0.12 eV/Å. Atoms tagged 0 stayed where the potentials put them, and those tagged 2 moved as one body. The undoped stacks' and crystalline oxides' values were calculated beforehand in the DFT code, with the same PAW files. A threshold shift is the vacuum step of a blank, which is the same stack with a layer of HfO₂, less this stack's.", "check_against_measurements": "This method missed its check: for six elements, differences between mean shifts were 0.32 V off, where 0.25 was allowed and predicting no change gives 0.44. That supports a large change's direction, and not its size. The other quantities are unchecked. No measured shift was compared for Sn.", "limits": "There is no silicon channel, gate metal or fixed charge, and the layer was put at the interface by hand. The potentials have no explicit long-range electrostatics. PET-MAD's energies favour large dipoles more than r²SCAN's do, so it probably exaggerates differences between layers. The slab's free faces can set its gap. The melt's height is fixed by an assumed volume for each oxide, which the added thickness mostly repeats.", "note": "This is one small glass. Its step scatters from glass to glass by 0.6 to 1.2 V, depending on the layer, so only the mean of many is a prediction. A state's shares are as the DFT code divides it among the atoms, and another division would give other shares.", "zero_of_the_shifts": "The blank only adds HfO₂ to HfO₂, which should shift nothing, yet its vacuum step lies 0.26 ± 0.05 V from that of the stack with no layer, for an unknown cause. So the zero of these shifts is unsure by about that much, and those from the blank were mostly more negative than the measured ones. This layer's mean shift is negative from the blank and positive from the stack with no layer, so the calculation doesn't show which way it moves a threshold.", "threshold_shift_of_all_cells_V": {"mean": -0.155, "standard_error": 0.073, "cells": 118, "mean_from_the_stack_with_no_layer": 0.145}, "r2SCAN": {"vacuum_step_hafnia_less_silica_eV": -1.385, "slab_gap_eV": 0.917, "highest_filled_state_shares": {"O": 0.96, "Si": 0.0, "Hf": 0.03, "Ta": 0.0, "Sn": 0.0}, "lowest_empty_state_shares": {"O": 0.57, "Si": 0.02, "Hf": 0.0, "Ta": 0.02, "Sn": 0.38}, "threshold_shift_V": -0.29, "largest_force_left_eV_per_angstrom": 1.497, "dopants": {"Sn": {"effective_coordination_number": 4.07, "oxygen_bond_angstrom": 2.025, "share_of_its_oxygens_on_Si": 0.22, "share_of_its_oxygens_on_Hf": 0.67}, "Ta": {"effective_coordination_number": 5.3, "oxygen_bond_angstrom": 1.959, "share_of_its_oxygens_on_Si": 0.26, "share_of_its_oxygens_on_Hf": 0.56}}, "Si_O_Si_bridges": 40, "oxygens_on_one_Si": 16, "O_O_bonds": 0}, "structure_from_the_learned_potentials": {"cell_angstrom": [10.5, 10.5, 30.0], "elements": "O O O Si O O O Si Si Si O O O O Si O O O O O O O O O O Si Si O O O Si Si O Si O O Si O O O Si Si Si O Si O O Si O O O O O O O O Si O Si O O Si Si O Si O Si Si O Si O O O Hf O O Hf O O Hf O O O Hf O O Hf Hf Hf O O Hf Hf O O O Hf Hf O O O O O O O Hf O Hf Hf Hf O O O O O O O Hf O O Hf O O Hf O Hf O O O Hf Hf O Hf O O O O O O O O Hf Hf O O O O O O O Ta Sn O O O Sn O O O O O Ta Ta O Ta O O O Ta Ta O", "tags": "100111011010110110000010100110101110001000001010011100100010110000110111221221111112122221112211212222122111121212221111221121111111212112222121111111111111111111111111111", "positions_angstrom": [[9.148, 9.288, 12.373], [8.244, 7.063, 5.276], [1.873, 1.411, 7.096], [0.812, 2.081, 12.23], [3.624, 3.845, 10.593], [2.454, 6.194, 10.238], [1.326, 9.439, 7.365], [6.641, 6.213, 10.981], [9.655, 2.614, 9.693], [7.905, 9.722, 8.572], [7.334, 2.965, 12.066], [9.821, 8.393, 6.555], [6.768, 7.716, 11.46], [1.808, 3.138, 12.927], [4.308, 3.884, 6.485], [5.773, 8.88, 16.361], [5.994, 2.895, 9.845], [9.495, 9.501, 8.902], [7.973, 9.884, 5.361], [5.726, 4.216, 5.762], [7.394, 2.097, 5.629], [3.8, 10.243, 7.59], [8.127, 3.726, 14.247], [7.485, 3.846, 7.678], [7.416, 5.824, 9.577], [7.238, 3.66, 6.065], [0.405, 1.994, 6.845], [10.021, 1.998, 13.205], [7.087, 5.43, 12.344], [1.698, 5.361, 7.832], [2.176, 9.792, 11.364], [2.68, 9.256, 8.213], [0.337, 2.557, 10.768], [10.384, 8.31, 12.792], [8.361, 1.742, 10.137], [7.784, 0.582, 7.691], [1.443, 4.853, 6.301], [3.001, 4.612, 5.791], [5.444, 3.934, 13.777], [8.394, 4.509, 5.287], [8.338, 4.94, 8.536], [3.43, 1.327, 7.485], [1.965, 6.646, 8.771], [0.536, 7.417, 8.828], [6.912, 2.014, 10.862], [4.382, 4.26, 8.089], [9.335, 4.184, 9.534], [0.031, 8.687, 7.957], [7.431, 8.528, 7.533], [2.328, 9.696, 9.747], [1.529, 0.66, 11.956], [6.217, 0.783, 11.592], [0.649, 3.451, 6.208], [0.347, 5.81, 5.498], [7.103, 9.73, 9.896], [4.195, 2.248, 6.398], [9.213, 5.822, 5.813], [9.158, 5.789, 7.44], [6.937, 4.049, 13.158], [9.852, 1.128, 5.965], [3.687, 9.732, 11.966], [6.754, 5.375, 18.003], [8.248, 0.815, 6.137], [3.086, 7.684, 8.152], [8.273, 8.459, 6.118], [10.147, 2.132, 8.24], [3.608, 5.409, 11.054], [4.501, 3.259, 9.382], [3.798, 1.894, 8.957], [8.925, 2.283, 14.354], [1.205, 8.604, 11.878], [5.061, 5.971, 10.669], [9.245, 1.143, 22.448], [5.321, 9.98, 23.148], [1.03, 5.675, 18.503], [4.047, 2.837, 24.346], [5.52, 6.3, 22.836], [6.081, 9.416, 21.195], [10.14, 5.804, 20.699], [4.326, 4.341, 20.141], [7.18, 1.235, 16.872], [7.624, 10.041, 19.131], [3.231, 6.93, 16.219], [2.941, 7.863, 24.092], [5.422, 8.185, 19.029], [1.153, 4.513, 22.653], [5.414, 2.767, 22.806], [7.874, 1.1, 23.984], [0.483, 6.51, 22.636], [8.351, 9.371, 16.356], [7.698, 6.403, 18.905], [6.202, 0.831, 20.083], [2.7, 4.516, 23.955], [3.502, 9.818, 24.541], [8.936, 3.95, 22.125], [7.386, 6.831, 21.648], [0.082, 2.711, 22.913], [2.036, 0.976, 20.287], [6.12, 8.249, 23.637], [6.969, 6.088, 24.333], [3.907, 4.42, 22.31], [6.435, 4.486, 22.429], [7.519, 4.305, 17.093], [8.835, 9.622, 23.946], [1.246, 8.458, 23.183], [7.248, 9.526, 11.878], [2.595, 3.268, 20.014], [3.774, 0.741, 17.074], [8.163, 4.976, 20.535], [8.096, 7.722, 23.507], [7.934, 0.992, 14.341], [9.243, 2.77, 24.465], [0.59, 8.415, 17.672], [1.57, 2.846, 24.518], [1.671, 6.272, 24.397], [1.225, 0.854, 22.977], [5.192, 2.613, 20.768], [7.298, 8.222, 19.934], [7.544, 2.151, 19.63], [3.261, 9.376, 17.061], [10.332, 9.95, 22.384], [3.974, 7.89, 22.434], [9.544, 8.078, 22.065], [3.771, 8.049, 20.401], [6.258, 0.157, 24.723], [1.637, 8.483, 15.887], [3.329, 9.998, 20.417], [0.478, 2.42, 20.876], [0.568, 10.12, 20.513], [0.691, 7.374, 19.44], [8.265, 2.595, 17.885], [1.154, 3.541, 17.45], [8.007, 4.414, 23.831], [0.937, 6.367, 15.864], [6.538, 1.039, 22.419], [1.855, 7.172, 21.048], [9.316, 8.27, 19.375], [6.768, 2.853, 24.314], [9.399, 6.146, 23.843], [3.924, 1.041, 22.47], [4.126, 6.128, 24.355], [9.496, 9.743, 17.921], [2.8, 1.237, 24.116], [9.26, 3.993, 19.14], [6.085, 9.667, 13.716], [5.042, 0.698, 15.485], [0.515, 10.362, 16.289], [2.021, 1.104, 18.309], [3.582, 4.841, 18.167], [0.26, 8.512, 14.398], [6.919, 10.4, 15.612], [0.725, 3.974, 19.587], [9.96, 6.746, 12.843], [9.699, 2.429, 15.799], [2.966, 9.548, 14.542], [9.533, 6.506, 14.869], [4.946, 1.002, 18.589], [9.864, 1.278, 18.153], [3.367, 5.294, 12.645], [2.948, 4.25, 15.357], [3.947, 1.792, 13.356], [4.284, 10.463, 13.644], [4.585, 7.823, 17.309], [4.809, 6.229, 20.795], [0.812, 1.676, 16.726], [2.921, 7.512, 18.726], [6.278, 4.521, 19.343], [2.446, 1.716, 15.835], [2.263, 5.214, 16.906], [3.5, 3.67, 13.676], [5.684, 6.229, 17.174]]}, "structure_after_r2SCAN": {"cell_angstrom": [10.5, 10.5, 30.0], "elements": "O O O Si O O O Si Si Si O O O O Si O O O O O O O O O O Si Si O O O Si Si O Si O O Si O O O Si Si Si O Si O O Si O O O O O O O O Si O Si O O Si Si O Si O Si Si O Si O O O Hf O O Hf O O Hf O O O Hf O O Hf Hf Hf O O Hf Hf O O O Hf Hf O O O O O O O Hf O Hf Hf Hf O O O O O O O Hf O O Hf O O Hf O Hf O O O Hf Hf O Hf O O O O O O O O Hf Hf O O O O O O O Ta Sn O O O Sn O O O O O Ta Ta O Ta O O O Ta Ta O", "tags": "100111011010110110000010100110101110001000001010011100100010110000110111221221111112122221112211212222122111121212221111221121111111212112222121111111111111111111111111111", "positions_angstrom": [[9.391, 9.342, 12.304], [8.244, 7.063, 5.276], [1.873, 1.411, 7.096], [1.05, 2.208, 12.12], [3.937, 3.936, 10.645], [2.498, 6.163, 10.225], [1.326, 9.439, 7.365], [6.732, 6.376, 10.911], [9.759, 2.638, 9.704], [7.905, 9.722, 8.572], [7.407, 3.177, 11.931], [9.821, 8.393, 6.555], [7.049, 7.852, 11.378], [1.986, 3.302, 12.856], [4.308, 3.884, 6.485], [5.845, 9.305, 16.394], [6.089, 2.767, 9.726], [9.495, 9.501, 8.902], [7.973, 9.884, 5.361], [5.726, 4.216, 5.762], [7.394, 2.097, 5.629], [3.8, 10.243, 7.59], [8.566, 4.062, 13.98], [7.485, 3.846, 7.678], [7.44, 5.885, 9.532], [7.238, 3.66, 6.065], [0.405, 1.994, 6.845], [10.235, 2.111, 13.052], [7.2, 5.64, 12.292], [1.698, 5.361, 7.832], [2.391, 9.907, 11.308], [2.68, 9.256, 8.213], [0.552, 2.66, 10.656], [10.588, 8.321, 12.583], [8.533, 1.71, 10.27], [7.784, 0.582, 7.691], [1.443, 4.853, 6.301], [3.001, 4.612, 5.791], [5.712, 4.054, 13.778], [8.394, 4.509, 5.287], [8.338, 4.94, 8.536], [3.43, 1.327, 7.485], [1.965, 6.646, 8.771], [0.536, 7.417, 8.828], [7.037, 2.078, 10.843], [4.382, 4.26, 8.089], [9.302, 4.179, 9.57], [0.031, 8.687, 7.957], [7.431, 8.528, 7.533], [2.339, 9.766, 9.712], [1.73, 0.758, 11.906], [6.358, 0.898, 11.714], [0.649, 3.451, 6.208], [0.347, 5.81, 5.498], [7.059, 9.882, 9.871], [4.195, 2.248, 6.398], [9.213, 5.822, 5.813], [9.158, 5.789, 7.44], [7.141, 4.245, 13.067], [9.852, 1.128, 5.965], [3.93, 9.841, 11.785], [7.034, 5.589, 17.798], [8.248, 0.815, 6.137], [3.086, 7.684, 8.152], [8.273, 8.459, 6.118], [10.147, 2.132, 8.24], [3.756, 5.523, 11.013], [4.59, 3.229, 9.347], [3.798, 1.894, 8.957], [9.214, 2.479, 14.231], [1.472, 8.671, 11.852], [5.135, 6.255, 10.649], [9.621, 1.337, 22.289], [5.698, 10.174, 22.99], [1.467, 5.845, 18.374], [4.424, 3.031, 24.187], [5.897, 6.494, 22.677], [6.388, 9.586, 20.984], [10.506, 6.001, 20.493], [4.679, 4.507, 20.023], [7.462, 1.419, 16.707], [7.861, 10.174, 18.848], [3.11, 7.052, 16.142], [3.317, 8.057, 23.934], [5.699, 8.331, 18.832], [1.529, 4.707, 22.494], [5.791, 2.961, 22.647], [8.251, 1.294, 23.825], [0.86, 6.703, 22.477], [8.554, 9.48, 16.098], [7.993, 6.623, 18.672], [6.431, 1.0, 19.876], [3.077, 4.71, 23.797], [3.878, 10.012, 24.382], [9.31, 4.181, 21.947], [7.757, 7.011, 21.452], [0.459, 2.905, 22.754], [2.4, 1.188, 20.1], [6.497, 8.442, 23.479], [7.346, 6.282, 24.174], [4.284, 4.614, 22.152], [6.812, 4.68, 22.27], [7.784, 4.493, 16.893], [9.211, 9.815, 23.788], [1.623, 8.652, 23.024], [7.474, 9.642, 11.818], [2.932, 3.454, 19.85], [4.101, 0.836, 16.83], [8.475, 5.187, 20.387], [8.472, 7.916, 23.349], [8.099, 1.308, 14.195], [9.62, 2.964, 24.307], [0.806, 8.478, 17.367], [1.946, 3.04, 24.359], [2.048, 6.466, 24.238], [1.601, 1.048, 22.819], [5.525, 2.776, 20.593], [7.608, 8.398, 19.74], [7.828, 2.28, 19.445], [3.384, 9.517, 16.873], [10.709, 10.144, 22.226], [4.351, 8.084, 22.276], [9.92, 8.266, 21.895], [4.126, 8.285, 20.289], [6.635, 0.351, 24.565], [1.875, 8.854, 15.678], [3.774, 10.259, 20.2], [0.807, 2.575, 20.702], [0.994, 10.289, 20.361], [1.003, 7.589, 19.258], [8.569, 2.802, 17.767], [1.482, 3.625, 17.379], [8.383, 4.608, 23.672], [0.833, 5.733, 15.677], [6.914, 1.233, 22.26], [2.198, 7.419, 20.845], [9.642, 8.498, 19.211], [7.145, 3.047, 24.155], [9.776, 6.34, 23.685], [4.301, 1.235, 22.311], [4.502, 6.322, 24.196], [9.702, 9.864, 17.672], [3.177, 1.43, 23.958], [9.579, 4.176, 18.982], [6.374, 9.736, 13.621], [5.3, 0.972, 15.152], [0.724, 10.522, 15.953], [2.307, 1.183, 18.091], [4.019, 4.945, 18.003], [0.429, 8.042, 14.209], [7.156, 10.596, 15.478], [1.032, 4.192, 19.539], [10.102, 6.686, 12.267], [10.02, 2.67, 15.631], [3.234, 9.789, 14.313], [10.377, 5.936, 14.047], [5.221, 1.241, 18.335], [10.121, 1.371, 17.92], [3.546, 5.447, 12.621], [3.321, 4.315, 15.282], [4.16, 1.97, 13.024], [4.634, 10.689, 13.396], [4.745, 7.972, 17.21], [5.152, 6.431, 20.617], [1.135, 1.842, 16.612], [3.268, 7.748, 18.569], [6.606, 4.736, 19.161], [2.735, 1.842, 15.649], [2.642, 5.23, 16.861], [3.764, 3.773, 13.568], [5.944, 6.469, 16.951]]}, "run_times": ["melt and quench of 2 cells with the learned potential PET-MAD, 64 runs (171 atoms): 2,475 to 5,397 s each on 4 vCPUs (AMD EPYC, Intel Xeon).", "r²SCAN relaxation, 128 runs (171 atoms): 139 to 2,448 s each on 16 vCPUs (AMD EPYC, Intel Xeon).", "HSE06 single point, 4 runs (171 atoms): 484 to 1,053 s each on 16 vCPUs (AMD EPYC, Intel Xeon)."]}